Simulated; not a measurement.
{"formula": "CaAgIn", "space_group": "Imm2", "property": "relaxed structure and formation energy", "method": {"name": "r²SCAN", "program": "dft", "known_error": "On alloys and other crystals with few anions or none in our tests, it missed measured formation enthalpies by 0.05 eV per atom and volumes by 1.5% on average. Its competing phases and elements may have used any of our builds. Put on one zero, their energies agreed within 0.13 meV per atom in nine of ten, but about one magnetic run in fifty ended in another state."}, "notes": ["A learned potential took the relaxation's first steps, and DFT finished it. No distortion of lower symmetry was looked for, except any that an order of spins or orbitals brings, so the crystal may be unstable against one.", "The hull is built from a list of measured and predicted phases of these elements, in the same method. Most of those were relaxed by a learned potential and then loosely by DFT, which in a few left the potential's cell as it was.", "In our tests the cohesive energies of 22 transition metals missed by 0.4 eV per atom on average, and a compound carries its elements' errors in proportion.", "The states at the Fermi level are averaged over about 0.1 eV.", "A label such as Ca1 counts that element's sites, in the structure's order.", "The formation energy is relative to fcc Ca, fcc Ag and tetragonal In."], "caution": "Some of these results are doubtful; see the notes after them.", "values": {"formation_energy_eV_per_atom": -0.459, "energy_above_hull_meV_per_atom": 0, "cohesive_energy_eV_per_atom": 2.91, "band_gap_eV": 0.0, "states_at_fermi_level_per_eV_per_atom": 0.48, "unenhanced_sommerfeld_coefficient_mJ_per_K2_per_mol_of_atoms": 1.14, "density_g_per_cm3": 5.83, "volume_Å3_per_atom": 24.94, "magnetic_order": "none", "dimensions_of_bonding": 3, "is_polar": true, "nearest_neighbours_Å": {"Ag–In": 2.79, "Ca–Ag": 3.27, "Ca–In": 3.3}, "neighbours": {"Ca1": "6 In (2 at 3.30 and 4 at 3.32 Å), 6 Ag at 3.46 Å and 2 Ca at 3.87 Å", "Ca2": "6 Ag (2 at 3.27 and 4 at 3.34 Å), 6 In (4 at 3.46 and 2 at 3.48 Å) and 2 Ca at 3.87 Å", "Ag": "3 In (2 at 2.79 and 1 at 2.80 Å), 1 Ag at 3.02 Å and 6 Ca (1 at 3.27, 2 at 3.34 and 3 at 3.46 Å)", "In": "3 Ag (2 at 2.79 and 1 at 2.80 Å), 1 In at 2.99 Å and 6 Ca at 3.30 to 3.48 Å"}, "lowest_mixture_of_other_formulas": [{"formula": "Ca3Ag2In4", "space_group": "C2/m", "share_of_atoms": 0.652, "formation_energy_eV_per_atom": -0.499, "structure_is_from": "Alexandria"}, {"formula": "Ca2Ag2In", "space_group": "C2/c", "share_of_atoms": 0.217, "formation_energy_eV_per_atom": -0.416, "structure_is_by_analogy": true}, {"formula": "Ca2Ag7", "space_group": "Cmcm", "share_of_atoms": 0.13, "formation_energy_eV_per_atom": -0.218, "structure_is_from": "the Materials Project"}], "energy_above_that_mixture_meV_per_atom": -15}, "structure": {"cell": {"a": 4.832, "b": 7.577, "c": 8.174}, "sites": [["Ca", "2a", 0, 0, 0], ["Ca", "2b", 0, 0.5, 0.0939], ["Ag", "4d", 0, 0.1992, 0.3808], ["In", "4d", 0, 0.3025, 0.7099]], "relaxed_in": "r²SCAN", "before_relaxation": {"source": "a calculated one from the Open Quantum Materials Database", "space_group": "Imm2", "cell": {"a": 4.857, "b": 7.504, "c": 8.294}, "sites": [["Ca", "2a", 0, 0, 0], ["Ca", "2b", 0, 0.5, 0.0864], ["Ag", "4d", 0, 0.2024, 0.3775], ["In", "4d", 0, 0.2971, 0.7062]]}}, "notes_on_the_results": {"notes": ["Another structure of this formula, one built by analogy with a form of CaAuIn, in space group Pnma, lies 4 meV per atom above the crystal, which counts as a tie, and has nearly the same volume.", "No lower state came from starting with parallel or opposed spins."]}, "run_times": {"relaxation_and_ground_state": ["The learned potential PET-MAD, first guess at the structure, which DFT may not use (6 atoms): 10 s on 4 vCPUs (AMD EPYC).", "r²SCAN single point, 9 runs: from 10 s (6 atoms, 256 k-points, light settings) to 46 s (12 atoms, 128 k-points, spin-polarised, light settings) on 4 vCPUs (AMD EPYC), summing to 3.5 min.", "r²SCAN single point, 2 runs (12 atoms, 128 k-points, spin-polarised, light settings): 15 to 23 s each on 16 vCPUs (AMD EPYC).", "r²SCAN relaxation (6 atoms, 288 k-points, 5 steps): 22 s on 4 vCPUs (AMD EPYC).", "r²SCAN relaxation (6 atoms, 576 k-points, 4 steps): 16 s on 16 vCPUs (AMD EPYC).", "r²SCAN single point with band energies (6 atoms, 320 k-points, bands at 231 k-points): 14 s on 16 vCPUs (AMD EPYC).", "Together these used 34 vCPU-minutes."]}}